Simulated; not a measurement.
{"formula": "Mn2Rh4GaGe", "space_group": "R-3m", "property": "relaxed structure and formation energy", "method": {"name": "r²SCAN", "program": "dft", "known_error": "On magnetic metals in our tests, it missed measured formation enthalpies by 0.08 eV per atom and volumes by 2% on average. Its competing phases and elements may have used any of our builds. Put on one zero, their energies agreed within 0.13 meV per atom in nine of ten, but about one magnetic run in fifty ended in another state."}, "notes": ["A learned potential took the relaxation's first steps, and DFT finished it. No distortion of lower symmetry was looked for, except any that an order of spins or orbitals brings, so the crystal may be unstable against one.", "The hull is built from a list of measured and predicted phases of these elements, in the same method. Most of those were relaxed by a learned potential and then loosely by DFT, which in a few left the potential's cell as it was.", "In our tests the cohesive energies of 22 transition metals missed by 0.4 eV per atom on average, and a compound carries its elements' errors in proportion.", "The states at the Fermi level are averaged over about 0.1 eV.", "A label such as Rh1 counts that element's sites, in the structure's order.", "Our list of phases has no other structure of this formula, so none was compared.", "r²SCAN can give a metal moments that are too large, or that the real one lacks, and can choose the wrong order."], "structure": {"cell": {"a": 4.261, "c": 20.856}, "sites": [["Mn", "6c", 0, 0, 0.2515], ["Rh", "6c", 0, 0, 0.1261], ["Rh", "6c", 0, 0, 0.3764], ["Ga", "3a", 0, 0, 0], ["Ge", "3b", 0, 0, 0.5]], "relaxed_in": "r²SCAN", "before_relaxation": {"source": "a guess, made by putting other elements into another crystal's structure, and relaxing or resizing it with learned potentials", "space_group": "R-3m", "cell": {"a": 4.267, "c": 20.891}, "sites": [["Mn", "6c", 0, 0, 0.2516], ["Rh", "6c", 0, 0, 0.1264], ["Rh", "6c", 0, 0, 0.3765], ["Ga", "3a", 0, 0, 0], ["Ge", "3b", 0, 0, 0.5]]}}, "values": {"formation_energy_eV_per_atom": -0.664, "energy_above_hull_meV_per_atom": 0, "cohesive_energy_eV_per_atom": 5.03, "band_gap_eV": 0.0, "states_at_fermi_level_per_eV_per_atom": 0.14, "unenhanced_sommerfeld_coefficient_mJ_per_K2_per_mol_of_atoms": 0.32, "density_g_per_cm3": 10.09, "volume_Å3_per_atom": 13.66, "magnetic_order": "ferromagnetic", "kind_of_order_is_decided_in_this_method": true, "net_moment_μB_per_formula_unit": 9.19, "dimensions_of_bonding": 3, "is_polar": false, "nearest_neighbours_Å": {"Rh–Ge": 2.58, "Mn–Rh": 2.59, "Rh–Ga": 2.62}, "neighbours": {"Mn": "8 Rh at 2.59 to 2.63 Å, 3 Ga at 2.99 Å and 3 Ge at 3.03 Å", "Rh1": "3 Ge at 2.60 Å, 4 Mn (1 at 2.61 and 3 at 2.63 Å), 1 Ga at 2.63 Å and 6 Rh (3 at 2.98 and 3 at 3.01 Å)", "Rh2": "1 Ge at 2.58 Å, 4 Mn (3 at 2.59 and 1 at 2.60 Å), 3 Ga at 2.62 Å and 6 Rh (3 at 3.01 and 3 at 3.04 Å)", "Ga": "8 Rh (6 at 2.62 and 2 at 2.63 Å) and 6 Mn at 2.99 Å", "Ge": "8 Rh (2 at 2.58 and 6 at 2.60 Å) and 6 Mn at 3.03 Å"}, "lowest_mixture_of_other_formulas": [{"formula": "Mn4Rh8Ga3Ge", "space_group": "R-3m", "share_of_atoms": 0.667, "formation_energy_eV_per_atom": -0.675, "structure_is_by_analogy": true}, {"formula": "Rh2MnGe", "space_group": "Fm-3m", "share_of_atoms": 0.333, "formation_energy_eV_per_atom": -0.586, "structure_is_from": "the Materials Project"}], "energy_above_that_mixture_meV_per_atom": -18}, "notes_on_the_results": {"notes": ["The formation energy is relative to antiferromagnetic δ-Mn (lower in r²SCAN than its usual form), fcc Rh, α-Ga and diamond Ge.", "The relaxed crystal is itself among the listed phases, one built by analogy with a form of Mn₂Co₄GaGe."]}, "run_times": {"relaxation_and_ground_state": ["The learned potential PET-OMat, first guess at the structure, which DFT may not use (8 atoms): 9 s on 4 vCPUs (AMD EPYC).", "r²SCAN single point, 7 runs (8 atoms, spin-polarised): from 9 s (108 k-points) to 29 s (864 k-points) on 4 vCPUs (AMD EPYC), summing to 2.1 min.", "r²SCAN single point, 8 runs (spin-polarised): from 7 s (16 atoms, 256 k-points, light settings) to 34 s (32 atoms, 200 k-points, light settings) on 16 vCPUs (AMD EPYC), summing to 2.4 min.", "r²SCAN relaxation, 2 runs (spin-polarised): 10 s (8 atoms, 392 k-points, 4 steps) and 27 s (16 atoms, 168 k-points, 5 steps) on 16 vCPUs (AMD EPYC).", "r²SCAN single point with band energies (8 atoms, 864 k-points, bands at 213 k-points, spin-polarised): 20 s on 16 vCPUs (AMD EPYC).", "Together these used 63 vCPU-minutes."]}}